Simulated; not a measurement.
{"material": "amorphous Al₀.₈Ga₀.₂O₁.₅ on GaN", "family": "amorphous insulators on GaN and silicon carbide", "design": {"channel": "GaN", "host": "Al", "guest": "Ga", "share": 0.2, "nitrogen": 0}, "what": "one periodic stack of amorphous Al₀.₈Ga₀.₂O₁.₅ and GaN(0001), with two interfaces", "formula": "Al40Ga130H18N120O84", "method": "Quenched from the melt with the learned potential PET-MAD, and partly relaxed in r²SCAN with the channel's inner planes held. The barriers use this stack's line-up, HSE06 edges for the channel, and dielectric-dependent PBE0 edges for the vibrating glass. The channel is two mirrored halves, whose backs are capped with hydrogen and face each other across a gap.", "check_against_measurements": {"summary": "Barriers for holes were compared with 18 photoemission values from three groups, mostly of simple oxides on GaN. A change of insulator within one group's values was 0.63 eV off, against 1.03 eV for predicting no change, but among the metal oxides alone it was hardly better than predicting no change. Barriers for electrons failed the same check (1.6 eV off, no better than no change), and oxynitrides, the interface's own dipole and the other properties are unchecked.", "properties": {"barrier for holes": {"bar": "missed, with an error in a change of 0.63 eV, where 0.5 was allowed and predicting no change gives 1.03", "least_change_taken_as_resolved": "0.65 eV"}}, "failed": {"barrier for electrons": "an error in a change of 1.63 eV, against a bar of 0.50 and 1.60 for predicting no change"}}, "known_limit": "Against 12 measured cases on GaN and SiC, ten of this method's conduction edges were within about 0.8 eV, as often high as low. MgO's was about 3 eV too low, and that of an oxide of Al and Ti 1.5 eV too high. So a change in the barrier for electrons between insulators was no better than predicting none.", "caveats": ["By our own rule, a cell is partly crystallised if its cations' strongest Bragg peak is over half a perfect crystal's. Glassy ones have 0.15 to 0.4 of it, and some lie between.", "The hybrid's gaps of these glasses can miss those of real films by about 2 eV either way. Silica's is 9.9 eV against a measured 8.9 (Afanas'ev and Stesmans, 2000), and MgO's barriers on GaN are 2.3 eV for holes and 0.1 for electrons, against a measured 1.2 and 2.8 (Supardan and colleagues, 2019)."], "against_photoemission": "This very pair wasn't compared. In the check's Al₂O₃ on GaN, the insulator's conduction edge over the channel's valence edge is 0.13 eV above the median of 3 series of measurements (whose values span 0.8 eV), and the barrier for holes is within 0.1 eV of the median of 2 series of measurements (whose values span 0.8 eV). This design may miss by another amount.", "quench_ps": 14.1, "partly_crystallised": false, "strongest_bragg_peak_of_the_cations": 0.193, "barriers_ev": {"electrons": 1.695, "holes": 1.754}, "r2scan_gap_at_one_k_point_ev": 2.059, "largest_force_left_ev_angstrom": 0.109, "structure_from_learned_potential": {"lattice_angstrom": [[9.567, 5.524, 0.0], [-9.567, 5.524, 0.0], [0.0, 0.0, 45.336]], "sites_fractional": [["Ga", 0.0004, 0.4979, 0.6195], ["Ga", 0.1688, 0.8375, 0.619], ["Ga", 0.9994, 0.9997, 0.6172], ["Ga", 0.1697, 0.3331, 0.6184], ["Ga", 0.3384, 0.6665, 0.6183], ["Ga", 0.3362, 0.1689, 0.6161], ["Ga", 0.4967, 0.4946, 0.6214], ["Ga", 0.6693, 0.8391, 0.6171], ["Ga", 0.5011, 0.005, 0.6151], ["Ga", 0.6737, 0.3424, 0.6219], ["Ga", 0.8402, 0.6668, 0.6184], ["Ga", 0.8394, 0.1703, 0.6179], ["N", 0.1697, 0.6688, 0.6069], ["N", 0.3327, 0.0007, 0.603], ["N", 0.1666, 0.1658, 0.6041], ["N", 0.3362, 0.5001, 0.6046], ["N", 0.5011, 0.8358, 0.6033], ["N", 0.5052, 0.3359, 0.6047], ["N", 0.6674, 0.6662, 0.6077], ["N", 0.8355, 0.0024, 0.6031], ["N", 0.6718, 0.1731, 0.6058], ["N", 0.8386, 0.502, 0.6038], ["N", 0.0033, 0.8355, 0.6037], ["N", 0.0054, 0.3362, 0.6039], ["Ga", 0.1666, 0.6667, 0.5625], ["Ga", 0.3324, 0.9997, 0.5606], ["Ga", 0.1663, 0.1666, 0.5612], ["Ga", 0.334, 0.4997, 0.5617], ["Ga", 0.4999, 0.8332, 0.5608], ["Ga", 0.502, 0.3345, 0.5619], ["Ga", 0.6664, 0.6657, 0.5626], ["Ga", 0.8338, 0.0006, 0.5608], ["Ga", 0.6684, 0.1692, 0.562], ["Ga", 0.8338, 0.4996, 0.5616], ["Ga", 0.0005, 0.8334, 0.5612], ["Ga", 0.001, 0.3342, 0.5614], ["N", 0.0, 0.5, 0.5475], ["N", 0.1667, 0.8333, 0.5475], ["N", 0.0, 0.0, 0.5475], ["N", 0.1667, 0.3333, 0.5475], ["N", 0.3333, 0.6667, 0.5475], ["N", 0.3333, 0.1667, 0.5475], ["N", 0.5, 0.5, 0.5475], ["N", 0.6667, 0.8333, 0.5475], ["N", 0.5, 0.0, 0.5475], ["N", 0.6667, 0.3333, 0.5475], ["N", 0.8333, 0.6667, 0.5475], ["N", 0.8333, 0.1667, 0.5475], ["Ga", 0.0, 0.5, 0.5043], ["Ga", 0.1667, 0.8333, 0.5043], ["Ga", 0.0, 0.0, 0.5043], ["Ga", 0.1667, 0.3333, 0.5043], ["Ga", 0.3333, 0.6667, 0.5043], ["Ga", 0.3333, 0.1667, 0.5043], ["Ga", 0.5, 0.5, 0.5043], ["Ga", 0.6667, 0.8333, 0.5043], ["Ga", 0.5, 0.0, 0.5043], ["Ga", 0.6667, 0.3333, 0.5043], ["Ga", 0.8333, 0.6667, 0.5043], ["Ga", 0.8333, 0.1667, 0.5043], ["N", 0.1667, 0.6667, 0.4902], ["N", 0.3333, 1.0, 0.4902], ["N", 0.1667, 0.1667, 0.4902], ["N", 0.3333, 0.5, 0.4902], ["N", 0.5, 0.8333, 0.4902], ["N", 0.5, 0.3333, 0.4902], ["N", 0.6667, 0.6667, 0.4902], ["N", 0.8333, 1.0, 0.4902], ["N", 0.6667, 0.1667, 0.4902], ["N", 0.8333, 0.5, 0.4902], ["N", 0.0, 0.8333, 0.4902], ["N", 1.0, 0.3333, 0.4902], ["Ga", 0.1667, 0.6667, 0.447], ["Ga", 0.3333, 1.0, 0.447], ["Ga", 0.1667, 0.1667, 0.447], ["Ga", 0.3333, 0.5, 0.447], ["Ga", 0.5, 0.8333, 0.447], ["Ga", 0.5, 0.3333, 0.447], ["Ga", 0.6667, 0.6667, 0.447], ["Ga", 0.8333, 1.0, 0.447], ["Ga", 0.6667, 0.1667, 0.447], ["Ga", 0.8333, 0.5, 0.447], ["Ga", 0.0, 0.8333, 0.447], ["Ga", 1.0, 0.3333, 0.447], ["N", 0.0, 0.5, 0.4329], ["N", 0.1667, 0.8333, 0.4329], ["N", 0.0, 0.0, 0.4329], ["N", 0.1667, 0.3333, 0.4329], ["N", 0.3333, 0.6667, 0.4329], ["N", 0.3333, 0.1667, 0.4329], ["N", 0.5, 0.5, 0.4329], ["N", 0.6667, 0.8333, 0.4329], ["N", 0.5, 0.0, 0.4329], ["N", 0.6667, 0.3333, 0.4329], ["N", 0.8333, 0.6667, 0.4329], ["N", 0.8333, 0.1667, 0.4329], ["Ga", 0.0, 0.5, 0.3897], ["Ga", 0.1667, 0.8333, 0.3897], ["Ga", 0.0, 0.0, 0.3897], ["Ga", 0.1667, 0.3333, 0.3897], ["Ga", 0.3333, 0.6667, 0.3897], ["Ga", 0.3333, 0.1667, 0.3897], ["Ga", 0.5, 0.5, 0.3897], ["Ga", 0.6667, 0.8333, 0.3897], ["Ga", 0.5, 0.0, 0.3897], ["Ga", 0.6667, 0.3333, 0.3897], ["Ga", 0.8333, 0.6667, 0.3897], ["Ga", 0.8333, 0.1667, 0.3897], ["N", 0.1667, 0.6667, 0.3756], ["N", 0.3333, 1.0, 0.3756], ["N", 0.1667, 0.1667, 0.3756], ["N", 0.3333, 0.5, 0.3756], ["N", 0.5, 0.8333, 0.3756], ["N", 0.5, 0.3333, 0.3756], ["N", 0.6667, 0.6667, 0.3756], ["N", 0.8333, 1.0, 0.3756], ["N", 0.6667, 0.1667, 0.3756], ["N", 0.8333, 0.5, 0.3756], ["N", 0.0, 0.8333, 0.3756], ["N", 1.0, 0.3333, 0.3756], ["H", 0.3333, 1.0, 0.3531], ["H", 0.1667, 0.1667, 0.3531], ["H", 0.3333, 0.5, 0.3531], ["H", 0.5, 0.8333, 0.3531], ["H", 0.6667, 0.6667, 0.3531], ["H", 0.6667, 0.1667, 0.3531], ["H", 0.8333, 0.5, 0.3531], ["H", 0.0, 0.8333, 0.3531], ["H", 1.0, 0.3333, 0.3531], ["Ga", 0.9956, 0.5022, 0.9994], ["Ga", 0.1754, 0.8358, 0.9991], ["Ga", 0.0016, 0.0065, 0.9979], ["Ga", 0.1705, 0.3372, 0.0001], ["Ga", 0.3374, 0.6617, 0.0025], ["Ga", 0.3292, 0.1648, 0.0022], ["Ga", 0.5031, 0.4971, 0.0027], ["Ga", 0.6672, 0.8323, 0.0013], ["Ga", 0.5022, 0.9967, 0.0019], ["Ga", 0.6666, 0.3329, 0.0003], ["Ga", 0.8335, 0.6683, 0.9993], ["Ga", 0.8352, 0.1667, 0.9977], ["N", 0.1681, 0.6649, 0.0135], ["N", 0.336, 0.0006, 0.0146], ["N", 0.1645, 0.168, 0.015], ["N", 0.3356, 0.4963, 0.0163], ["N", 0.5015, 0.8311, 0.016], ["N", 0.5002, 0.3283, 0.0154], ["N", 0.6688, 0.6674, 0.0149], ["N", 0.8339, 0.001, 0.0136], ["N", 0.6697, 0.1671, 0.0135], ["N", 0.8305, 0.5009, 0.0144], ["N", 0.0053, 0.8373, 0.0115], ["N", 0.0003, 0.336, 0.0124], ["Ga", 0.1666, 0.6664, 0.057], ["Ga", 0.3335, 0.9998, 0.0575], ["Ga", 0.1659, 0.1668, 0.0574], ["Ga", 0.3333, 0.499, 0.0583], ["Ga", 0.5005, 0.833, 0.0581], ["Ga", 0.5003, 0.3324, 0.0579], ["Ga", 0.6673, 0.667, 0.0576], ["Ga", 0.834, 0.0007, 0.0567], ["Ga", 0.6678, 0.1671, 0.0569], ["Ga", 0.8328, 0.5002, 0.0572], ["Ga", 0.001, 0.8345, 0.056], ["Ga", 0.9999, 0.3336, 0.0563], ["N", 0.0, 0.5, 0.0714], ["N", 0.1667, 0.8333, 0.0714], ["N", 0.0, 0.0, 0.0714], ["N", 0.1667, 0.3333, 0.0714], ["N", 0.3333, 0.6667, 0.0714], ["N", 0.3333, 0.1667, 0.0714], ["N", 0.5, 0.5, 0.0714], ["N", 0.6667, 0.8333, 0.0714], ["N", 0.5, 0.0, 0.0714], ["N", 0.6667, 0.3333, 0.0714], ["N", 0.8333, 0.6667, 0.0714], ["N", 0.8333, 0.1667, 0.0714], ["Ga", 0.0, 0.5, 0.1146], ["Ga", 0.1667, 0.8333, 0.1146], ["Ga", 0.0, 0.0, 0.1146], ["Ga", 0.1667, 0.3333, 0.1146], ["Ga", 0.3333, 0.6667, 0.1146], ["Ga", 0.3333, 0.1667, 0.1146], ["Ga", 0.5, 0.5, 0.1146], ["Ga", 0.6667, 0.8333, 0.1146], ["Ga", 0.5, 0.0, 0.1146], ["Ga", 0.6667, 0.3333, 0.1146], ["Ga", 0.8333, 0.6667, 0.1146], ["Ga", 0.8333, 0.1667, 0.1146], ["N", 0.1667, 0.6667, 0.1287], ["N", 0.3333, 1.0, 0.1287], ["N", 0.1667, 0.1667, 0.1287], ["N", 0.3333, 0.5, 0.1287], ["N", 0.5, 0.8333, 0.1287], ["N", 0.5, 0.3333, 0.1287], ["N", 0.6667, 0.6667, 0.1287], ["N", 0.8333, 1.0, 0.1287], ["N", 0.6667, 0.1667, 0.1287], ["N", 0.8333, 0.5, 0.1287], ["N", 0.0, 0.8333, 0.1287], ["N", 1.0, 0.3333, 0.1287], ["Ga", 0.1667, 0.6667, 0.1719], ["Ga", 0.3333, 1.0, 0.1719], ["Ga", 0.1667, 0.1667, 0.1719], ["Ga", 0.3333, 0.5, 0.1719], ["Ga", 0.5, 0.8333, 0.1719], ["Ga", 0.5, 0.3333, 0.1719], ["Ga", 0.6667, 0.6667, 0.1719], ["Ga", 0.8333, 1.0, 0.1719], ["Ga", 0.6667, 0.1667, 0.1719], ["Ga", 0.8333, 0.5, 0.1719], ["Ga", 0.0, 0.8333, 0.1719], ["Ga", 1.0, 0.3333, 0.1719], ["N", 0.0, 0.5, 0.186], ["N", 0.1667, 0.8333, 0.186], ["N", 0.0, 0.0, 0.186], ["N", 0.1667, 0.3333, 0.186], ["N", 0.3333, 0.6667, 0.186], ["N", 0.3333, 0.1667, 0.186], ["N", 0.5, 0.5, 0.186], ["N", 0.6667, 0.8333, 0.186], ["N", 0.5, 0.0, 0.186], ["N", 0.6667, 0.3333, 0.186], ["N", 0.8333, 0.6667, 0.186], ["N", 0.8333, 0.1667, 0.186], ["Ga", 0.0, 0.5, 0.2292], ["Ga", 0.1667, 0.8333, 0.2292], ["Ga", 0.0, 0.0, 0.2292], ["Ga", 0.1667, 0.3333, 0.2292], ["Ga", 0.3333, 0.6667, 0.2292], ["Ga", 0.3333, 0.1667, 0.2292], ["Ga", 0.5, 0.5, 0.2292], ["Ga", 0.6667, 0.8333, 0.2292], ["Ga", 0.5, 0.0, 0.2292], ["Ga", 0.6667, 0.3333, 0.2292], ["Ga", 0.8333, 0.6667, 0.2292], ["Ga", 0.8333, 0.1667, 0.2292], ["N", 0.1667, 0.6667, 0.2433], ["N", 0.3333, 1.0, 0.2433], ["N", 0.1667, 0.1667, 0.2433], ["N", 0.3333, 0.5, 0.2433], ["N", 0.5, 0.8333, 0.2433], ["N", 0.5, 0.3333, 0.2433], ["N", 0.6667, 0.6667, 0.2433], ["N", 0.8333, 1.0, 0.2433], ["N", 0.6667, 0.1667, 0.2433], ["N", 0.8333, 0.5, 0.2433], ["N", 0.0, 0.8333, 0.2433], ["N", 1.0, 0.3333, 0.2433], ["H", 0.3333, 1.0, 0.2658], ["H", 0.1667, 0.1667, 0.2658], ["H", 0.3333, 0.5, 0.2658], ["H", 0.5, 0.8333, 0.2658], ["H", 0.6667, 0.6667, 0.2658], ["H", 0.6667, 0.1667, 0.2658], ["H", 0.8333, 0.5, 0.2658], ["H", 0.0, 0.8333, 0.2658], ["H", 1.0, 0.3333, 0.2658], ["Al", 0.5209, 0.8428, 0.7998], ["O", 0.4554, 0.8161, 0.7057], ["O", 0.6568, 0.3323, 0.9585], ["O", 0.3549, 0.334, 0.9206], ["Al", 0.1209, 0.3906, 0.7335], ["Al", 0.4773, 0.3033, 0.9439], ["Al", 0.2867, 0.2423, 0.8356], ["O", 0.9034, 0.679, 0.6569], ["O", 0.961, 0.2383, 0.805], ["Al", 0.1931, 0.164, 0.7412], ["O", 0.0227, 0.0398, 0.7571], ["O", 0.0271, 0.5673, 0.8154], ["O", 0.817, 0.3439, 0.7852], ["O", 0.9733, 0.8468, 0.7116], ["O", 0.3664, 0.8219, 0.813], ["Ga", 0.4997, 0.6635, 0.878], ["O", 0.0626, 0.8184, 0.8186], ["Al", 0.1051, 0.8417, 0.8892], ["Al", 0.8677, 0.6745, 0.7273], ["Al", 0.4042, 0.1206, 0.8865], ["O", 0.8082, 0.8832, 0.9117], ["O", 0.3427, 0.1745, 0.7584], ["O", 0.9146, 0.6126, 0.7591], ["O", 0.5521, 0.5485, 0.8582], ["O", 0.4963, 0.1573, 0.9227], ["O", 0.0562, 0.4589, 0.8689], ["O", 0.3193, 0.5963, 0.8659], ["O", 0.3155, 0.1656, 0.9613], ["O", 0.7039, 0.3955, 0.66], ["Al", 0.4975, 0.8008, 0.9447], ["O", 0.0066, 0.6963, 0.9145], ["O", 0.3351, 0.1616, 0.6567], ["O", 0.6733, 0.8995, 0.6563], ["O", 0.2405, 0.5009, 0.708], ["Ga", 0.7089, 0.7168, 0.9341], ["O", 0.1724, 0.3248, 0.6591], ["O", 0.1758, 0.3026, 0.7589], ["O", 0.7694, 0.756, 0.7471], ["O", 0.8217, 0.3901, 0.9105], ["O", 0.7023, 0.5558, 0.9132], ["Al", 0.7678, 0.4716, 0.7759], ["O", 0.5076, 0.6484, 0.919], ["O", 0.9569, 0.9579, 0.6575], ["O", 0.5452, 0.0862, 0.7509], ["O", 0.4609, 0.3152, 0.7059], ["Al", 0.8321, 0.8849, 0.8711], ["O", 0.0169, 0.9281, 0.8775], ["O", 0.4967, 0.9598, 0.9622], ["O", 0.798, 0.7557, 0.8438], ["O", 0.5539, 0.2926, 0.8693], ["Al", 0.0221, 0.3307, 0.6754], ["O", 0.5426, 0.6275, 0.7051], ["O", 0.3771, 0.6452, 0.9636], ["O", 0.6732, 0.0297, 0.8083], ["Al", 0.4199, 0.8987, 0.7367], ["O", 0.2059, 0.3583, 0.9598], ["O", 0.2208, 0.8347, 0.9587], ["O", 0.0809, 0.4902, 0.7584], ["O", 0.9831, 0.4607, 0.6599], ["O", 0.0544, 0.1592, 0.91], ["Al", 0.3898, 0.6313, 0.6947], ["O", 0.9931, 0.619, 0.7076], ["Ga", 0.372, 0.5114, 0.7933], ["Ga", 0.0657, 0.1675, 0.7882], ["O", 0.1718, 0.7555, 0.8658], ["Al", 0.1817, 0.2039, 0.9405], ["Al", 0.8397, 0.0102, 0.6739], ["Al", 0.3733, 0.4927, 0.9429], ["O", 0.4577, 0.4516, 0.6613], ["Al", 0.6471, 0.6368, 0.825], ["O", 0.8164, 0.6675, 0.9587], ["O", 0.1833, 0.1673, 0.704], ["O", 0.9787, 0.2928, 0.7117], ["Al", 0.4749, 0.1955, 0.7315], ["Ga", 0.6573, 0.165, 0.7827], ["O", 0.4577, 0.5314, 0.7597], ["Al", 0.1927, 0.6272, 0.8837], ["Ga", 0.5808, 0.7025, 0.7442], ["O", 0.6276, 0.8493, 0.869], ["O", 0.3932, 0.6923, 0.6575], ["O", 0.5275, 0.8304, 0.7606], ["Ga", 0.908, 0.6577, 0.8277], ["O", 0.0124, 0.0614, 0.9589], ["O", 0.245, 0.785, 0.7462], ["O", 0.4517, 0.8689, 0.9133], ["Al", 0.3069, 0.2827, 0.6788], ["Al", 0.3411, 0.0208, 0.6739], ["O", 0.5042, 0.4701, 0.9626], ["O", 0.1699, 0.127, 0.8108], ["Al", 0.1177, 0.674, 0.9403], ["Al", 0.4638, 0.2817, 0.7857], ["Al", 0.8923, 0.9254, 0.7329], ["O", 0.1796, 0.29, 0.8561], ["O", 0.7351, 0.0896, 0.9077], ["Al", 0.882, 0.0617, 0.9301], ["O", 0.2778, 0.1397, 0.8659], ["Al", 0.8308, 0.1309, 0.8313], ["Al", 0.8658, 0.5209, 0.6784], ["O", 0.3903, 0.0332, 0.7103], ["O", 0.8304, 0.1683, 0.9566], ["Al", 0.5855, 0.9673, 0.8876], ["O", 0.7814, 0.2468, 0.8497], ["O", 0.2646, 0.9674, 0.9065], ["O", 0.2054, 0.4709, 0.8102], ["O", 0.743, 0.5462, 0.7044], ["Al", 0.8781, 0.4026, 0.8729], ["O", 0.4687, 0.989, 0.656], ["O", 0.8078, 0.9802, 0.7103], ["O", 0.6613, 0.8284, 0.96], ["Al", 0.01, 0.8436, 0.6743], ["Al", 0.0121, 0.4256, 0.794], ["Al", 0.0832, 0.6391, 0.7416], ["O", 0.1768, 0.8822, 0.6604], ["Al", 0.3749, 0.9642, 0.9354], ["Al", 0.0889, 0.1165, 0.874], ["O", 0.4145, 0.3723, 0.8113], ["Al", 0.1847, 0.4432, 0.8484], ["O", 0.5414, 0.2024, 0.8093], ["O", 0.8845, 0.1724, 0.6574], ["Ga", 0.7173, 0.2214, 0.9327], ["Al", 0.5117, 0.8682, 0.6699], ["Ga", 0.6565, 0.4809, 0.8765], ["O", 0.7319, 0.5571, 0.8056], ["Ga", 0.1884, 0.7611, 0.8219], ["Al", 0.5726, 0.4853, 0.6928], ["O", 0.9751, 0.5437, 0.9603], ["O", 0.9039, 0.0589, 0.8553], ["O", 0.208, 0.6153, 0.9204], ["O", 0.6036, 0.3531, 0.7597], ["O", 0.5325, 0.6888, 0.8104], ["O", 0.5049, 0.0464, 0.867], ["Al", 0.8448, 0.55, 0.9331], ["O", 0.8286, 0.5232, 0.8594], ["Al", 0.6, 0.1971, 0.8451]]}, "structure_after_r2scan": {"lattice_angstrom": [[9.567, 5.524, 0.0], [-9.567, 5.524, 0.0], [0.0, 0.0, 45.336]], "sites_fractional": [["Ga", 0.9997, 0.4973, 0.6197], ["Ga", 0.1676, 0.8366, 0.6192], ["Ga", 0.9983, 0.9987, 0.6175], ["Ga", 0.1692, 0.333, 0.6188], ["Ga", 0.3377, 0.6662, 0.6185], ["Ga", 0.3359, 0.1686, 0.6164], ["Ga", 0.4963, 0.4938, 0.6215], ["Ga", 0.6681, 0.8385, 0.6174], ["Ga", 0.5002, 0.0042, 0.6155], ["Ga", 0.6735, 0.3404, 0.6217], ["Ga", 0.8391, 0.6659, 0.6183], ["Ga", 0.8389, 0.1697, 0.6178], ["N", 0.169, 0.6684, 0.6068], ["N", 0.3319, 0.0, 0.6032], ["N", 0.1661, 0.1655, 0.6044], ["N", 0.3358, 0.4999, 0.6048], ["N", 0.5004, 0.8353, 0.6035], ["N", 0.505, 0.3352, 0.6048], ["N", 0.6667, 0.6659, 0.6077], ["N", 0.8348, 0.0016, 0.6032], ["N", 0.6709, 0.1712, 0.6056], ["N", 0.8382, 0.5015, 0.6037], ["N", 0.0027, 0.8349, 0.6038], ["N", 0.0052, 0.3359, 0.604], ["Ga", 0.1665, 0.6667, 0.5625], ["Ga", 0.3324, 0.9997, 0.5608], ["Ga", 0.1662, 0.1666, 0.5615], ["Ga", 0.334, 0.4997, 0.5619], ["Ga", 0.4999, 0.8333, 0.561], ["Ga", 0.5019, 0.3345, 0.5621], ["Ga", 0.6663, 0.6657, 0.5627], ["Ga", 0.8338, 0.0005, 0.5609], ["Ga", 0.6681, 0.1688, 0.562], ["Ga", 0.8339, 0.4997, 0.5616], ["Ga", 0.0005, 0.8335, 0.5613], ["Ga", 0.0011, 0.3342, 0.5615], ["N", 0.0, 0.5, 0.5475], ["N", 0.1667, 0.8333, 0.5475], ["N", 0.0, 0.0, 0.5475], ["N", 0.1667, 0.3333, 0.5475], ["N", 0.3333, 0.6667, 0.5475], ["N", 0.3333, 0.1667, 0.5475], ["N", 0.5, 0.5, 0.5475], ["N", 0.6667, 0.8333, 0.5475], ["N", 0.5, 0.0, 0.5475], ["N", 0.6667, 0.3333, 0.5475], ["N", 0.8333, 0.6667, 0.5475], ["N", 0.8333, 0.1667, 0.5475], ["Ga", 0.0, 0.5, 0.5043], ["Ga", 0.1667, 0.8333, 0.5043], ["Ga", 0.0, 0.0, 0.5043], ["Ga", 0.1667, 0.3333, 0.5043], ["Ga", 0.3333, 0.6667, 0.5043], ["Ga", 0.3333, 0.1667, 0.5043], ["Ga", 0.5, 0.5, 0.5043], ["Ga", 0.6667, 0.8333, 0.5043], ["Ga", 0.5, 0.0, 0.5043], ["Ga", 0.6667, 0.3333, 0.5043], ["Ga", 0.8333, 0.6667, 0.5043], ["Ga", 0.8333, 0.1667, 0.5043], ["N", 0.1667, 0.6667, 0.4902], ["N", 0.3333, 1.0, 0.4902], ["N", 0.1667, 0.1667, 0.4902], ["N", 0.3333, 0.5, 0.4902], ["N", 0.5, 0.8333, 0.4902], ["N", 0.5, 0.3333, 0.4902], ["N", 0.6667, 0.6667, 0.4902], ["N", 0.8333, 1.0, 0.4902], ["N", 0.6667, 0.1667, 0.4902], ["N", 0.8333, 0.5, 0.4902], ["N", 0.0, 0.8333, 0.4902], ["N", 1.0, 0.3333, 0.4902], ["Ga", 0.1667, 0.6667, 0.447], ["Ga", 0.3333, 1.0, 0.447], ["Ga", 0.1667, 0.1667, 0.447], ["Ga", 0.3333, 0.5, 0.447], ["Ga", 0.5, 0.8333, 0.447], ["Ga", 0.5, 0.3333, 0.447], ["Ga", 0.6667, 0.6667, 0.447], ["Ga", 0.8333, 1.0, 0.447], ["Ga", 0.6667, 0.1667, 0.447], ["Ga", 0.8333, 0.5, 0.447], ["Ga", 0.0, 0.8333, 0.447], ["Ga", 1.0, 0.3333, 0.447], ["N", 0.0, 0.5, 0.4329], ["N", 0.1667, 0.8333, 0.4329], ["N", 0.0, 0.0, 0.4329], ["N", 0.1667, 0.3333, 0.4329], ["N", 0.3333, 0.6667, 0.4329], ["N", 0.3333, 0.1667, 0.4329], ["N", 0.5, 0.5, 0.4329], ["N", 0.6667, 0.8333, 0.4329], ["N", 0.5, 0.0, 0.4329], ["N", 0.6667, 0.3333, 0.4329], ["N", 0.8333, 0.6667, 0.4329], ["N", 0.8333, 0.1667, 0.4329], ["Ga", 0.0, 0.5, 0.3897], ["Ga", 0.1667, 0.8333, 0.3897], ["Ga", 0.0, 0.0, 0.3897], ["Ga", 0.1667, 0.3333, 0.3897], ["Ga", 0.3333, 0.6667, 0.3897], ["Ga", 0.3333, 0.1667, 0.3897], ["Ga", 0.5, 0.5, 0.3897], ["Ga", 0.6667, 0.8333, 0.3897], ["Ga", 0.5, 0.0, 0.3897], ["Ga", 0.6667, 0.3333, 0.3897], ["Ga", 0.8333, 0.6667, 0.3897], ["Ga", 0.8333, 0.1667, 0.3897], ["N", 0.1667, 0.6667, 0.3756], ["N", 0.3333, 1.0, 0.3756], ["N", 0.1667, 0.1667, 0.3756], ["N", 0.3333, 0.5, 0.3756], ["N", 0.5, 0.8333, 0.3756], ["N", 0.5, 0.3333, 0.3756], ["N", 0.6667, 0.6667, 0.3756], ["N", 0.8333, 1.0, 0.3756], ["N", 0.6667, 0.1667, 0.3756], ["N", 0.8333, 0.5, 0.3756], ["N", 0.0, 0.8333, 0.3756], ["N", 1.0, 0.3333, 0.3756], ["H", 0.3333, 1.0, 0.3531], ["H", 0.1667, 0.1667, 0.3531], ["H", 0.3333, 0.5, 0.3531], ["H", 0.5, 0.8333, 0.3531], ["H", 0.6667, 0.6667, 0.3531], ["H", 0.6667, 0.1667, 0.3531], ["H", 0.8333, 0.5, 0.3531], ["H", 0.0, 0.8333, 0.3531], ["H", 1.0, 0.3333, 0.3531], ["Ga", 0.9922, 0.5013, 0.9995], ["Ga", 0.1724, 0.835, 0.9992], ["Ga", 0.9986, 0.0055, 0.9981], ["Ga", 0.1674, 0.3364, 0.0003], ["Ga", 0.3342, 0.6606, 0.0026], ["Ga", 0.3258, 0.1638, 0.0022], ["Ga", 0.5002, 0.4962, 0.0026], ["Ga", 0.6638, 0.8313, 0.0012], ["Ga", 0.4993, 0.9958, 0.0017], ["Ga", 0.6631, 0.3316, 0.0002], ["Ga", 0.8304, 0.6671, 0.9993], ["Ga", 0.8322, 0.1653, 0.9977], ["N", 0.1652, 0.6642, 0.0135], ["N", 0.3334, 0.9999, 0.0146], ["N", 0.1617, 0.1674, 0.0151], ["N", 0.3333, 0.4956, 0.0163], ["N", 0.4986, 0.8303, 0.0159], ["N", 0.4973, 0.3275, 0.0154], ["N", 0.6661, 0.6665, 0.0148], ["N", 0.8309, 0.9998, 0.0136], ["N", 0.6671, 0.1662, 0.0134], ["N", 0.8274, 0.4997, 0.0145], ["N", 0.0025, 0.8362, 0.0116], ["N", 0.9973, 0.3352, 0.0124], ["Ga", 0.1662, 0.6663, 0.0569], ["Ga", 0.3333, 0.9999, 0.0575], ["Ga", 0.1656, 0.1668, 0.0575], ["Ga", 0.3331, 0.499, 0.0582], ["Ga", 0.5003, 0.833, 0.0581], ["Ga", 0.5, 0.3324, 0.0578], ["Ga", 0.667, 0.667, 0.0575], ["Ga", 0.8335, 0.0006, 0.0567], ["Ga", 0.6675, 0.167, 0.0568], ["Ga", 0.8324, 0.5001, 0.0572], ["Ga", 0.0005, 0.8343, 0.056], ["Ga", 0.9996, 0.3336, 0.0563], ["N", 0.0, 0.5, 0.0714], ["N", 0.1667, 0.8333, 0.0714], ["N", 0.0, 0.0, 0.0714], ["N", 0.1667, 0.3333, 0.0714], ["N", 0.3333, 0.6667, 0.0714], ["N", 0.3333, 0.1667, 0.0714], ["N", 0.5, 0.5, 0.0714], ["N", 0.6667, 0.8333, 0.0714], ["N", 0.5, 0.0, 0.0714], ["N", 0.6667, 0.3333, 0.0714], ["N", 0.8333, 0.6667, 0.0714], ["N", 0.8333, 0.1667, 0.0714], ["Ga", 0.0, 0.5, 0.1146], ["Ga", 0.1667, 0.8333, 0.1146], ["Ga", 0.0, 0.0, 0.1146], ["Ga", 0.1667, 0.3333, 0.1146], ["Ga", 0.3333, 0.6667, 0.1146], ["Ga", 0.3333, 0.1667, 0.1146], ["Ga", 0.5, 0.5, 0.1146], ["Ga", 0.6667, 0.8333, 0.1146], ["Ga", 0.5, 0.0, 0.1146], ["Ga", 0.6667, 0.3333, 0.1146], ["Ga", 0.8333, 0.6667, 0.1146], ["Ga", 0.8333, 0.1667, 0.1146], ["N", 0.1667, 0.6667, 0.1287], ["N", 0.3333, 1.0, 0.1287], ["N", 0.1667, 0.1667, 0.1287], ["N", 0.3333, 0.5, 0.1287], ["N", 0.5, 0.8333, 0.1287], ["N", 0.5, 0.3333, 0.1287], ["N", 0.6667, 0.6667, 0.1287], ["N", 0.8333, 1.0, 0.1287], ["N", 0.6667, 0.1667, 0.1287], ["N", 0.8333, 0.5, 0.1287], ["N", 0.0, 0.8333, 0.1287], ["N", 1.0, 0.3333, 0.1287], ["Ga", 0.1667, 0.6667, 0.1719], ["Ga", 0.3333, 1.0, 0.1719], ["Ga", 0.1667, 0.1667, 0.1719], ["Ga", 0.3333, 0.5, 0.1719], ["Ga", 0.5, 0.8333, 0.1719], ["Ga", 0.5, 0.3333, 0.1719], ["Ga", 0.6667, 0.6667, 0.1719], ["Ga", 0.8333, 1.0, 0.1719], ["Ga", 0.6667, 0.1667, 0.1719], ["Ga", 0.8333, 0.5, 0.1719], ["Ga", 0.0, 0.8333, 0.1719], ["Ga", 1.0, 0.3333, 0.1719], ["N", 0.0, 0.5, 0.186], ["N", 0.1667, 0.8333, 0.186], ["N", 0.0, 0.0, 0.186], ["N", 0.1667, 0.3333, 0.186], ["N", 0.3333, 0.6667, 0.186], ["N", 0.3333, 0.1667, 0.186], ["N", 0.5, 0.5, 0.186], ["N", 0.6667, 0.8333, 0.186], ["N", 0.5, 0.0, 0.186], ["N", 0.6667, 0.3333, 0.186], ["N", 0.8333, 0.6667, 0.186], ["N", 0.8333, 0.1667, 0.186], ["Ga", 0.0, 0.5, 0.2292], ["Ga", 0.1667, 0.8333, 0.2292], ["Ga", 0.0, 0.0, 0.2292], ["Ga", 0.1667, 0.3333, 0.2292], ["Ga", 0.3333, 0.6667, 0.2292], ["Ga", 0.3333, 0.1667, 0.2292], ["Ga", 0.5, 0.5, 0.2292], ["Ga", 0.6667, 0.8333, 0.2292], ["Ga", 0.5, 0.0, 0.2292], ["Ga", 0.6667, 0.3333, 0.2292], ["Ga", 0.8333, 0.6667, 0.2292], ["Ga", 0.8333, 0.1667, 0.2292], ["N", 0.1667, 0.6667, 0.2433], ["N", 0.3333, 1.0, 0.2433], ["N", 0.1667, 0.1667, 0.2433], ["N", 0.3333, 0.5, 0.2433], ["N", 0.5, 0.8333, 0.2433], ["N", 0.5, 0.3333, 0.2433], ["N", 0.6667, 0.6667, 0.2433], ["N", 0.8333, 1.0, 0.2433], ["N", 0.6667, 0.1667, 0.2433], ["N", 0.8333, 0.5, 0.2433], ["N", 0.0, 0.8333, 0.2433], ["N", 1.0, 0.3333, 0.2433], ["H", 0.3333, 1.0, 0.2658], ["H", 0.1667, 0.1667, 0.2658], ["H", 0.3333, 0.5, 0.2658], ["H", 0.5, 0.8333, 0.2658], ["H", 0.6667, 0.6667, 0.2658], ["H", 0.6667, 0.1667, 0.2658], ["H", 0.8333, 0.5, 0.2658], ["H", 0.0, 0.8333, 0.2658], ["H", 1.0, 0.3333, 0.2658], ["Al", 0.5067, 0.8377, 0.8003], ["O", 0.4444, 0.8161, 0.706], ["O", 0.6479, 0.3275, 0.9586], ["O", 0.3461, 0.3308, 0.9207], ["Al", 0.1082, 0.3872, 0.7338], ["Al", 0.4689, 0.3002, 0.9437], ["Al", 0.2726, 0.2365, 0.8358], ["O", 0.8976, 0.6751, 0.6569], ["O", 0.9465, 0.233, 0.8052], ["Al", 0.1802, 0.1594, 0.7411], ["O", 0.0105, 0.0354, 0.7571], ["O", 0.0127, 0.5606, 0.8155], ["O", 0.8019, 0.3383, 0.7856], ["O", 0.9617, 0.8403, 0.7118], ["O", 0.3515, 0.8162, 0.813], ["Ga", 0.4879, 0.6605, 0.8779], ["O", 0.0487, 0.8125, 0.8179], ["Al", 0.0949, 0.838, 0.8891], ["Al", 0.8537, 0.6677, 0.7271], ["Al", 0.3925, 0.1163, 0.8865], ["O", 0.7989, 0.8803, 0.9119], ["O", 0.3293, 0.1703, 0.7586], ["O", 0.8992, 0.606, 0.7591], ["O", 0.54, 0.5446, 0.8586], ["O", 0.4858, 0.1535, 0.9226], ["O", 0.0442, 0.4543, 0.8692], ["O", 0.3073, 0.592, 0.8658], ["O", 0.3083, 0.1637, 0.9615], ["O", 0.7051, 0.383, 0.6601], ["Al", 0.4894, 0.797, 0.9445], ["O", 0.997, 0.6932, 0.9146], ["O", 0.3308, 0.1587, 0.6569], ["O", 0.6702, 0.8982, 0.6565], ["O", 0.2248, 0.5002, 0.708], ["Ga", 0.7002, 0.713, 0.9341], ["O", 0.1707, 0.3247, 0.6595], ["O", 0.1635, 0.2984, 0.7587], ["O", 0.7565, 0.7506, 0.747], ["O", 0.8121, 0.3872, 0.9107], ["O", 0.6937, 0.5535, 0.9131], ["Al", 0.7533, 0.4661, 0.7763], ["O", 0.4982, 0.6456, 0.9189], ["O", 0.9527, 0.9548, 0.6577], ["O", 0.5298, 0.0808, 0.7517], ["O", 0.4489, 0.3142, 0.7068], ["Al", 0.8212, 0.8811, 0.8712], ["O", 0.0059, 0.9238, 0.8776], ["O", 0.4886, 0.9566, 0.9622], ["O", 0.786, 0.7515, 0.844], ["O", 0.5418, 0.2883, 0.8697], ["Al", 0.0198, 0.3306, 0.6756], ["O", 0.526, 0.6247, 0.706], ["O", 0.3694, 0.6425, 0.9636], ["O", 0.6595, 0.024, 0.8089], ["Al", 0.4065, 0.8958, 0.7373], ["O", 0.1993, 0.3557, 0.96], ["O", 0.2128, 0.8325, 0.9587], ["O", 0.0649, 0.4835, 0.7585], ["O", 0.9845, 0.4624, 0.6601], ["O", 0.0452, 0.1557, 0.9103], ["Al", 0.3752, 0.6316, 0.6953], ["O", 0.9799, 0.6117, 0.7081], ["Ga", 0.3587, 0.5063, 0.7937], ["Ga", 0.0528, 0.1639, 0.7883], ["O", 0.1591, 0.7503, 0.8657], ["Al", 0.1735, 0.201, 0.9406], ["Al", 0.8371, 0.0094, 0.6742], ["Al", 0.3655, 0.4899, 0.9428], ["O", 0.4548, 0.4484, 0.6612], ["Al", 0.6343, 0.6328, 0.8253], ["O", 0.8075, 0.6632, 0.9589], ["O", 0.1737, 0.1607, 0.7038], ["O", 0.9698, 0.2863, 0.7113], ["Al", 0.4626, 0.1924, 0.732], ["Ga", 0.6435, 0.1587, 0.7833], ["O", 0.4462, 0.5278, 0.7602], ["Al", 0.1809, 0.6229, 0.8836], ["Ga", 0.5679, 0.6995, 0.7452], ["O", 0.6168, 0.8461, 0.8692], ["O", 0.3889, 0.6928, 0.6579], ["O", 0.5141, 0.8265, 0.7611], ["Ga", 0.8938, 0.6541, 0.8279], ["O", 0.0057, 0.0592, 0.9592], ["O", 0.2312, 0.7797, 0.7462], ["O", 0.4429, 0.8658, 0.9133], ["Al", 0.2997, 0.2774, 0.6791], ["Al", 0.3357, 0.0175, 0.6741], ["O", 0.4961, 0.4669, 0.9625], ["O", 0.1529, 0.1211, 0.8115], ["Al", 0.1088, 0.672, 0.9403], ["Al", 0.4505, 0.2764, 0.786], ["Al", 0.8811, 0.9194, 0.7329], ["O", 0.1679, 0.2858, 0.8566], ["O", 0.7248, 0.086, 0.9077], ["Al", 0.8737, 0.0583, 0.9303], ["O", 0.2658, 0.1348, 0.8661], ["Al", 0.8181, 0.1263, 0.8318], ["Al", 0.8585, 0.516, 0.6782], ["O", 0.3792, 0.0309, 0.7107], ["O", 0.8229, 0.1647, 0.9566], ["Al", 0.5754, 0.9645, 0.8875], ["O", 0.769, 0.2425, 0.85], ["O", 0.2547, 0.9621, 0.9065], ["O", 0.1917, 0.4644, 0.8103], ["O", 0.7303, 0.5445, 0.7032], ["Al", 0.8663, 0.3989, 0.8729], ["O", 0.4648, 0.9872, 0.6563], ["O", 0.7985, 0.9762, 0.7102], ["O", 0.653, 0.8247, 0.96], ["Al", 0.0037, 0.8389, 0.6747], ["Al", 0.9963, 0.4191, 0.7942], ["Al", 0.0692, 0.6336, 0.7422], ["O", 0.1714, 0.8788, 0.6606], ["Al", 0.3665, 0.9607, 0.9354], ["Al", 0.0774, 0.1117, 0.8742], ["O", 0.4001, 0.3659, 0.8115], ["Al", 0.1721, 0.4381, 0.8486], ["O", 0.5276, 0.1972, 0.8096], ["O", 0.8838, 0.1713, 0.6573], ["Ga", 0.7088, 0.2178, 0.9326], ["Al", 0.5094, 0.8678, 0.6706], ["Ga", 0.644, 0.4764, 0.8767], ["O", 0.7172, 0.5518, 0.8059], ["Ga", 0.1728, 0.7529, 0.8217], ["Al", 0.5581, 0.486, 0.6943], ["O", 0.9677, 0.5416, 0.9604], ["O", 0.8921, 0.0553, 0.8557], ["O", 0.1977, 0.6122, 0.9203], ["O", 0.5898, 0.3482, 0.7599], ["O", 0.5195, 0.6848, 0.8109], ["O", 0.4938, 0.0428, 0.8671], ["Al", 0.8362, 0.5469, 0.9331], ["O", 0.8155, 0.5181, 0.8595], ["Al", 0.588, 0.1936, 0.8454]]}, "definitions": "The barrier for holes is the channel's valence edge less the insulator's, and that for electrons is the insulator's conduction edge less the channel's. By our own rule, the glass's valence edge passes over one filled level for every 20 anions, which in oxides usually puts it 0.2 to 0.7 eV under the highest, and with nitrogen can put it further. Its conduction edge passes over up to as many empty levels that are spread over fewer than ten atoms.", "run_times": ["r²SCAN and HSE06 on the channel's crystal (4 atoms): 11 s on 16 vCPUs (Intel Xeon).", "melt, quench and vibrations of the glass with PET-MAD, 6 runs (125 atoms): 2,874 to 4,564 s each on 4 vCPUs (AMD EPYC).", "r²SCAN relaxation of the glass in the DFT code, 6 runs (125 atoms): 117 to 201 s each on 16 vCPUs (AMD EPYC).", "levels of the glass in the DFT code, once with HSE06 and twice with dielectric-dependent PBE0, 6 runs (125 atoms): 174 to 413 s each on 16 vCPUs (AMD EPYC, Intel Xeon).", "melt and quench of the insulator on the channel with PET-MAD, 10 runs (302 atoms): 736 to 3,460 s each on 16 vCPUs (AMD EPYC, Intel Xeon).", "r²SCAN relaxation of the stack in the DFT code, 10 runs (392 atoms): 294 to 611 s each on 16 vCPUs (AMD EPYC, Intel Xeon)."]}